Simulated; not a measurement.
{"series": "Rh(acac)3* + O* → Rh(CH3C(O)CHC(CH2)O)(acac)2* + OH* (acac is acetylacetonate, C5H7O2) on Rh(111)", "what_changes": "the layer that covers the face", "about": "These values are gathered from the members' own records, and the series may have further members that aren't given here. A pair of members is compared in the methods that have both. The methods disagree on it if two put it in opposite orders, each by more than any stated margin, and it's otherwise too close to tell if one is within that margin. Signs are counted likewise. A percentage is null where the mean size is within the margin. Agreement between methods doesn't show that they're right.", "quantities": [{"quantity": "the top above the reactants, in eV", "methods_and_checks": ["Plane-wave PAW DFT. rev-vdW-DF2 made the structures and vibrations, from starts that learned potentials proposed, and r²SCAN+rVV10, optB88-vdW and RPBE are single points on those structures. optB88-vdW is close kin to rev-vdW-DF2, so their agreement shows little. RPBE has no dispersion, so it binds large fragments too weakly, to the slab and to each other. A star marks what is adsorbed. Energies are electronic, with no zero-point energy unless they say so. PET-MAD ran with D3 dispersion. A covered cell keeps its whole layer, and no barrier to getting through that is counted. Against 15 barriers of small molecules on Ru, Rh, Ir and NiAl, derived from measurements (three are those of functionals that match molecular beams, one of them RPBE), the mean absolute error was 0.41 eV (46% of the mean size) in rev-vdW-DF2, 0.50 (55%) in r²SCAN+rVV10, 0.35 (39%) in optB88-vdW and 0.16 (18%) in RPBE. On average rev-vdW-DF2 put the 7 from the gas 0.56 eV (77%) too low, the 5 splittings on the surface 0.29 eV (31%) too low and the 3 recombinations 0.28 eV (22%) too high. In rev-vdW-DF2, 29 differences between them of over 0.2 eV (0.87 on average) were 58% off, and 86% had the right sign. So rev-vdW-DF2 missed our pass mark (0.2 eV and 25%, with differences under 50% off and 85% right in sign). RPBE met it. Trends between faces are barely tested. No measured case had a halogen, a precursor or a large ligand, or was on Mo or a silicide. That check is of clean faces. Among spectators only two values were checked, water's binding among O on Ru and CO's barrier to burning among O on Rh (with 0.44 of a layer, against the measured 0.5), and the mean absolute error was 0.18 eV (20% of the mean size) in rev-vdW-DF2, 0.33 (37%) in r²SCAN+rVV10, 0.18 (21%) in optB88-vdW and 0.27 (30%) in RPBE. These are too few for a pass."], "members": [{"member": "none", "rev-vdW-DF2": 1.03, "r²SCAN+rVV10": 1.04, "optB88-vdW": 1.04, "RPBE": 0.99}, {"member": "O*, 8 in the cell, or 5.1 a nm²", "rev-vdW-DF2": 1.31, "r²SCAN+rVV10": 1.37, "optB88-vdW": 1.3, "RPBE": 1.18}], "agreement": {"margin": 0.05, "all methods but RPBE": {"on_each_member's_sign": {"agree": 2, "disagree": 0}, "on_each_pair's_order": {"agree": 1, "disagree": 0}}, "all methods": {"on_each_member's_sign": {"agree": 2, "disagree": 0}, "on_each_pair's_order": {"agree": 1, "disagree": 0}}, "r²SCAN+rVV10 against rev-vdW-DF2": {"on_each_member's_sign": {"agree": 2, "disagree": 0}, "on_each_pair's_order": {"agree": 1, "disagree": 0}, "mean_difference": 0.035, "mean_absolute_difference_as_percent_of_the_mean_size": 3.0, "mean_absolute_difference_in_changes_between_members_as_percent_of_their_mean_size": 17.9}, "optB88-vdW against rev-vdW-DF2": {"on_each_member's_sign": {"agree": 2, "disagree": 0}, "on_each_pair's_order": {"agree": 1, "disagree": 0}, "mean_difference": 0.0, "mean_absolute_difference_as_percent_of_the_mean_size": 0.9, "mean_absolute_difference_in_changes_between_members_as_percent_of_their_mean_size": 7.1}, "RPBE against rev-vdW-DF2": {"on_each_member's_sign": {"agree": 2, "disagree": 0}, "on_each_pair's_order": {"agree": 1, "disagree": 0}, "mean_difference": -0.085, "mean_absolute_difference_as_percent_of_the_mean_size": 7.3, "mean_absolute_difference_in_changes_between_members_as_percent_of_their_mean_size": 32.1}}}]}